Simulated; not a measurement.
{"formula": "Sc6WO12", "space_group": "R-3", "property": "Seebeck coefficient against doping and temperature", "of": {"carriers": "holes"}, "method": {"name": "Boltzmann equation at a constant relaxation time, on r²SCAN's bands with spin–orbit coupling", "program": "The DFT code and BoltzTraP2 26.3.1", "known_error": "In our only tests with gaps over 1 eV in r²SCAN, on three oxides and TiCoSb, whose gaps reach 2.2 eV, it fell short of all 14 measured coefficients, typically by a third."}, "notes": ["BoltzTraP2 interpolated the bands from 116 k-points that symmetry leaves distinct, and misses further points near the edges by about 2 meV.", "Each mass is that of one parabolic band with as many holes and the same conductivity or Seebeck coefficient.", "The values without an axis are for grains of all orientations side by side.", "While one sign of carrier conducts, the coefficient depends on how the relaxation time changes with energy, and not on its length. The second set of values has scattering in proportion to the density of states, which in doped crystals missed measurements by more, nearly always falling short, and sometimes had the wrong sign.", "Doping only moves the Fermi level in the static crystal's bands, which is crude at 10²¹ per cm³. Phonon drag and polarons are left out, and whether the crystal can be so doped or so heated isn't calculated.", "The remaining notes are on the crystal's structure and ground state.", "In a wide-gap oxide of Ti, V, Nb, Ta, Mo or W, the gap in r²SCAN is typically 0 to 15% below the measured edge of absorption, by our tests."], "caution": "Some of these results are doubtful; see the notes after them.", "structure": {"cell": {"a": 9.242, "c": 8.728}, "sites": [["Sc", "18f", 0.0331, 0.2498, 0.639], ["W", "3a", 0, 0, 0], ["O", "18f", 0.0243, 0.1847, 0.8796], ["O", "18f", 0.0242, 0.2169, 0.3945]], "relaxed_in": "r²SCAN", "starting_structure": "a calculated one from the Materials Cloud three-dimensional crystals database, as copied in the data set Massive Atomic Diversity"}, "values": {"net_doping_per_cm3": [1e+18, 1e+19, 1e+20, 1e+21], "seebeck_coefficient_microvolt_per_K": {"300 K": [664, 467, 285, 138], "600 K": [784, 586, 389, 200], "900 K": [836, 638, 440, 245]}, "seebeck_coefficient_with_scattering_by_density_of_states_microvolt_per_K": {"300 K": [519, 323, 138, 31], "600 K": [668, 469, 274, 104], "900 K": [745, 546, 349, 163]}, "seebeck_coefficient_by_axis_microvolt_per_K": {"a": {"300 K": [689, 492, 309, 152], "600 K": [806, 608, 410, 220], "900 K": [857, 659, 461, 266]}, "c": {"300 K": [648, 451, 269, 126], "600 K": [764, 566, 369, 180], "900 K": [813, 615, 417, 222]}}, "conductivity_over_relaxation_time_1e18_per_ohm_m_s": {"300 K": [0.012, 0.12, 1.1, 8.3], "600 K": [0.0067, 0.066, 0.65, 5.8], "900 K": [0.0046, 0.046, 0.46, 4.3]}, "conductivity_over_relaxation_time_by_axis_1e18_per_ohm_m_s": {"a": {"300 K": [0.0068, 0.068, 0.65, 5.6], "600 K": [0.0047, 0.047, 0.46, 4.3], "900 K": [0.0036, 0.036, 0.36, 3.4]}, "c": {"300 K": [0.021, 0.21, 1.9, 13], "600 K": [0.011, 0.11, 1.0, 8.8], "900 K": [0.0067, 0.067, 0.66, 6.0]}}, "fermi_level_below_the_valence_band_top_eV": {"300 K": [-0.12, -0.06, 0.0, 0.08], "600 K": [-0.34, -0.22, -0.1, 0.03], "900 K": [-0.58, -0.4, -0.22, -0.03]}, "conductivity_mass_in_electron_masses": {"300 K": [2.4, 2.4, 2.6, 3.4], "600 K": [4.2, 4.2, 4.3, 4.9], "900 K": [6.1, 6.1, 6.1, 6.6]}, "seebeck_mass_in_electron_masses": {"300 K": [3.7, 3.8, 4.2, 5.4], "600 K": [4.7, 4.7, 4.8, 4.8], "900 K": [4.7, 4.7, 4.7, 4.7]}, "highest_power_factor_over_relaxation_time_1e10_W_per_m_K2_s": {"300 K": 16, "600 K": 23, "900 K": 26}, "doping_at_that_power_factor_per_cm3": {"300 K": 8e+20, "600 K": 1e+21, "900 K": 1e+21}, "seebeck_coefficient_at_that_power_factor_microvolt_per_K": {"300 K": 150, "600 K": 200, "900 K": 245}, "gap_of_these_bands_eV": 3.56}, "ground_state": {"method": "r²SCAN", "program": "dft", "energy_above_hull_meV_per_atom": 0, "magnetic_order": "none"}, "notes_on_the_results": {"notes": ["The bands have a gap of 3.56 eV, against a gap of 3.63 eV without spin–orbit coupling.", "Within 0.3 eV of their top, the valence bands have maxima at Γ (one valley), at the zone-boundary point k = (0, 1, 0.5) (one valley, 0.06 eV lower), at the zone-boundary point k = (0.5, 0.5, 0) (3 valleys, 0.20 eV lower), at a point near k = (0.12, 0.52, 0.45) (6 valleys, 0.21 eV lower) and further off at other points. Here k is in the reciprocal axes of the conventional cell. Valleys with a barrier of under 15 meV between them count as one.", "The highest power factor is sought among the dopings of 10¹⁷ to 10²¹ per cm³ that give the coefficient the carriers' own sign, and leave the Fermi level within 0.5 eV of the gap. At 600 and 900 K it is still rising at one of those limits."]}, "run_times": {"this_property": ["r²SCAN+SOC single point with band energies, 3 runs (19 atoms, 54 k-points): from 59 s (bands at 15 k-points) to 3.5 min (bands at 109 k-points) on 16 vCPUs (AMD EPYC), summing to 6.0 min.", "BoltzTraP2, band interpolation and Boltzmann transport (19 atoms, 15 bands, 116 irreducible k-points): 6 s on 4 vCPUs (Intel Xeon).", "BoltzTraP2, band interpolation and search for valleys (19 atoms, 15 bands, 116 irreducible k-points): 2 s on 4 vCPUs (Intel Xeon).", "Together these used 97 vCPU-minutes."]}}